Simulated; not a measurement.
{"formula": "K2ZrAs2O6", "space_group": "P-3m1", "property": "relaxed structure and formation energy", "method": {"name": "r²SCAN", "program": "dft", "known_error": "On oxides and halides in our tests, it missed measured formation enthalpies by 0.07 eV per atom and volumes by 1% on average. Its competing phases and elements may have used any of our builds. Put on one zero, their energies agreed within 0.13 meV per atom in nine of ten, but about one magnetic run in fifty ended in another state."}, "notes": ["The hull is built from a list of measured and predicted phases of these elements, in the same method. Most of those were relaxed by a learned potential and then loosely by DFT, which in a few left the potential's cell as it was.", "In our tests the cohesive energies of 22 transition metals missed by 0.4 eV per atom on average, and a compound carries its elements' errors in proportion.", "The formation energy is relative to bcc K, ω-Zr (lower in r²SCAN than its usual form), black As (not its usual form) and O₂ molecules.", "Our list of phases has no other structure of this formula, so none was compared.", "The gap in r²SCAN is typically 20 to 30% too narrow, by our tests."], "values": {"formation_energy_eV_per_atom": -2.213, "energy_above_hull_meV_per_atom": 21, "cohesive_energy_eV_per_atom": 4.96, "band_gap_eV": 3.9, "gap_is_direct": false, "least_direct_gap_eV": 4.19, "density_g_per_cm3": 3.54, "volume_Å3_per_atom": 17.72, "magnetic_order": "none", "dimensions_of_bonding": 3, "is_polar": false, "nearest_neighbours_Å": {"As–O": 1.76, "Zr–O": 2.09, "K–O": 2.86}, "neighbours": {"K": "9 O (6 at 2.86 and 3 at 2.93 Å), 5 As (1 at 3.32, 3 at 3.36 and 1 at 3.61 Å) and 3 Zr at 3.55 Å", "Zr": "6 O at 2.09 Å [ZrO₆ octahedron]", "As": "3 O at 1.76 Å and 5 K (1 at 3.32, 3 at 3.36 and 1 at 3.61 Å)", "O": "1 As at 1.76 Å, 1 Zr at 2.09 Å (As–O–Zr 175°) and 3 K (2 at 2.86 and 1 at 2.93 Å)"}, "lowest_mixture_of_other_formulas": [{"formula": "KAsO2", "space_group": "Pbcm", "share_of_atoms": 0.727, "formation_energy_eV_per_atom": -1.669, "structure_is_from": "the Materials Project"}, {"formula": "ZrO2", "space_group": "P2_1/c", "share_of_atoms": 0.273, "formation_energy_eV_per_atom": -3.742, "structure_is_from": "the Materials Project"}], "energy_above_that_mixture_meV_per_atom": 21}, "structure": {"cell": {"a": 5.7, "c": 6.926}, "sites": [["K", "2d", "1/3", "2/3", 0.1905], ["Zr", "1a", 0, 0, 0], ["As", "2d", "1/3", "2/3", 0.7113], ["O", "6i", 0.1762, 0.8238, 0.8322]], "relaxed_in": "r²SCAN", "before_relaxation": {"source": "a calculated one from the Alexandria database", "space_group": "C2/m", "cell": {"a": 10.029, "b": 5.79, "c": 7.068, "beta": 93.74}, "sites": [["K", "4i", 0.3244, 0, 0.8081], ["Zr", "2a", 0, 0, 0], ["As", "4i", 0.3467, 0, 0.287], ["O", "4i", 0.1834, 0, 0.1662], ["O", "8j", 0.0794, 0.2631, 0.8317]]}}, "notes_on_the_results": {"notes": ["DFT reaches this structure both by itself and after a learned potential has taken the relaxation's first steps. No distortion of lower symmetry was looked for, except any that an order of spins or orbitals brings, so the crystal may be unstable against one.", "The crystal's relaxation began in space group C2/m with 11 atoms in the primitive cell, and ended within 0.03 Å of the higher symmetry of space group P-3m1.", "Through its 6 O, Zr shares corners with 6 As. Through its 3 O, As shares corners with 3 Zr. That count leaves out K.", "No moments survive from a start with parallel spins.", "The band gap is indirect, from Γ to M. The least direct gap lies at Γ."]}, "run_times": {"relaxation_and_ground_state": ["The learned potential PET-MAD, first guess at the structure, which DFT may not use (11 atoms): 13 s on 4 vCPUs (AMD EPYC).", "r²SCAN single point, 2 runs (11 atoms, 48 k-points, spin-polarised): 18 to 19 s each on 4 vCPUs (Intel Xeon).", "r²SCAN relaxation, 3 runs (11 atoms): from 8 s (36 k-points, 6 steps) to 25 s (48 k-points, 7 steps) on 4 vCPUs (Intel Xeon), summing to 54 s.", "r²SCAN relaxation (11 atoms, 192 k-points, 2 steps): 10 s on 16 vCPUs (Intel Xeon).", "r²SCAN single point with band energies (11 atoms, 48 k-points, bands at 103 k-points): 10 s on 16 vCPUs (Intel Xeon).", "r²SCAN single point with band energies (11 atoms, 48 k-points, bands at 18 k-points): 9 s on 4 vCPUs (Intel Xeon).", "Together these used 13 vCPU-minutes."]}}